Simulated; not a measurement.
{"reaction": "HfCp2Me2 + H2O → HfCpMe2(OH) + CpH", "what": "Exchange of Cp in bis(cyclopentadienyl)dimethylhafnium with H2O, in the gas", "ligands": {"Cp": "cyclopentadienyl", "Me": "methyl", "OH": "hydroxo"}, "about": "Each species is calculated as one uncharged molecule in vacuum, in its lowest form found, whatever its form in a real solid, liquid or vapour. Molecules are chosen to fill series, and some have never been made.", "series": ["Exchange of Cp in MCp2Me2 with H2O, in the gas", "Exchange of Cp in HfCp2Me2 with a co-reactant, in the gas"], "method": {"program": "The DFT code, in Gaussian basis sets, with all electrons and scalar relativity (X2C).", "structures": "Shapes, conformers and spins were searched with the learned potential OrbMol-v2. The lowest few of each spin were then relaxed in PBE0-D3(BJ), which also gave the harmonic vibrations. That used x2c-TZVPPall on C and H, and the energies' basis on other atoms.", "energies": "Single points on those structures, each with a search for lower electronic states, in x2c-TZVPPall (quadruple zeta from K on) with added diffuse functions, and with no counterpoise correction. Open shells are unrestricted, and so is a singlet where that lowers it. Each species has the spin that is lowest in ωB97M-V, which is the main method. ωB97M(2) is a double hybrid.", "CCSD(T)": "On restricted Hartree–Fock orbitals, in x2c-TZVPPall, plus MP2's change on going to x2c-QZVPPall with added diffuse functions. Hf to Hg instead have cc-pwCVTZ-PP and cc-pwCVQZ-PP, with core potentials. The valence is correlated, with any shells just under it, and the rest is frozen. It isn't extrapolated to a complete basis.", "thermal_terms": "An ideal gas at 1 bar, of rigid rotors with PBE0-D3(BJ)'s unscaled harmonic vibrations. The entropy of modes under about 100 cm⁻¹ is damped by Grimme's formula. Only one conformer counts, so entropies and free energies of floppy molecules are rough. All the methods share these terms, and the spin–orbit shift.", "charges_and_bond_orders": "Intrinsic charges and spin populations come from the DFT code's own form of intrinsic atomic orbitals, and bond orders are Wiberg–Mayer indices in similar orbitals.", "spin_orbit_coupling": "Its shift is that of self-consistent two-component PBE0, in a triple-zeta basis with spin–orbit core potentials on heavy atoms. A light degenerate radical has its first-order lowering instead, and a free F, Cl or Br atom has its hydride's shift plus that lowering (an atom's from the DFT code's built-in PBE atom)."}, "check_against_measurements": "This reaction counts as unchecked, as the check had too few cases like it. On 30 measured exchange enthalpies (nearly all the mean, per ligand, of replacing all of a centre's halides, methyls or hydrides with HF or water), ωB97M-V is off by a mean of 5 kJ/mol (11%), and passes the marks that were set beforehand.", "check_of_the_search": "Of 139 random reactions that were searched again, with 2.5 times the effort and other random starts, 0 of 263 species and 2 of 32 saddles came out over 4 kJ/mol lower. The largest fall in a barrier was 41 kJ/mol (13%). The reaction enthalpies moved by a mean of 0.1 kJ/mol (0.04%). That leaves out 1 whose repeat hadn't ended.", "products_less_reactants": {"enthalpy_at_298_K_kJ_per_mol": {"ωB97M-V": 23.9, "PBE0-D3(BJ)": 23.9, "r²SCAN-D4": 12.6, "ωB97M(2)": 36.7, "CCSD(T)": 20.7}, "agreement": "The 5 values agree on its sign. They span 24 kJ/mol, or 100% of ωB97M-V's.", "its_parts_kJ_per_mol": {"ωB97M-V electronic energy": 30.9, "spin–orbit shift": -0.3, "PBE0-D3(BJ) zero-point energy": -5.8, "heating to 298 K": -0.9}, "PBE0-D3(BJ)_entropy_at_298_K_J_per_mol_K": 57, "ωB97M-V_Gibbs_energy_at_1_bar_kJ_per_mol": {"298 K": 7, "500 K": -5, "700 K": -16}, "D3(BJ)_dispersion's_part_of_PBE0's_value_kJ_per_mol": 18.9}, "barrier": {"path": "One step, in the reactant's spin, in which one molecule of the co-reactant binds to the centre, and passes a hydrogen to the leaving ligand's donor atom. No other mechanism was searched, and one may be faster. Any complex of the two reactants isn't calculated here. Where a Lewis acid meets a base such as NH3 or H2O, the barrier from their complex can be higher by 100 kJ/mol or more.", "search": "It's the lowest found in 24 tries with the learned potential OrbMol-v2, refined in PBE0-D3(BJ). Only the potential's own saddle, which lies close by, was followed downhill to both sides.", "check_against_measurements": "This kind of step is unchecked, as the check had no such case. A check on 9 measured activation energies (of β-hydride elimination from alkyls of B, Al and Ga, and of the decay of SiH4, Si2H6 and GeH4) missed its marks, as only 5 gave a saddle in PBE0. With ωB97M-V added for such saddles, 9 of the same cases give one, and ωB97M-V is off by a mean of 10 kJ/mol (6.3%), and most on Si2H6, whose saddle lies under its products. Its changes between like molecules are 83% off, and too few are clear for a verdict.", "from_the_separate_reactants_to_the_saddle_without_tunnelling": {"enthalpy_at_298_K_kJ_per_mol": {"ωB97M-V": 91.0, "PBE0-D3(BJ)": 81.6, "r²SCAN-D4": 67.5, "ωB97M(2)": 101.4, "CCSD(T)": 94.8}, "agreement": "The 5 values agree on its sign. They span 34 kJ/mol, or 37% of ωB97M-V's.", "its_parts_kJ_per_mol": {"ωB97M-V electronic energy": 104.0, "spin–orbit shift": -0.1, "PBE0-D3(BJ) zero-point energy": -8.8, "heating to 298 K": -4.1}, "PBE0-D3(BJ)_entropy_at_298_K_J_per_mol_K": -142, "ωB97M-V_Gibbs_energy_at_1_bar_kJ_per_mol": {"298 K": 133, "500 K": 163, "700 K": 192}, "D3(BJ)_dispersion's_part_of_PBE0's_value_kJ_per_mol": -8.5}, "saddle_in_PBE0-D3(BJ)": {"imaginary_wavenumber_cm⁻¹": 1016, "breaking": [{"bond": "O–H", "length_Å": 1.313, "order": 0.34}, {"bond": "Hf–C", "length_Å": 3.763, "order": 0.03}], "forming": [{"bond": "C–H", "length_Å": 1.329, "order": 0.43}, {"bond": "Hf–O", "length_Å": 2.08, "order": 0.64}], "moving_hydrogen's_intrinsic_charge_e": 0.32, "centre's_intrinsic_charge_e": 1.48, "atoms_Å": "Hf 0.000 0.000 0.000; C -0.398 2.343 -0.729; C 0.590 2.413 0.274; C -0.002 2.034 1.496; C -1.355 1.730 1.255; C -1.600 1.917 -0.122; H -0.255 2.553 -1.778; H 1.624 2.685 0.130; H 0.506 1.954 2.445; H -2.068 1.390 1.989; H -2.544 1.766 -0.624; C -1.258 -1.591 -3.169; C -2.006 -0.634 -2.410; C -2.200 -1.156 -1.141; C -1.710 -2.508 -1.127; C -1.190 -2.789 -2.361; H -1.165 -1.569 -4.248; H -2.283 0.353 -2.751; H -2.770 -0.693 -0.346; H -1.735 -3.170 -0.275; H -0.706 -3.708 -2.656; C -0.656 -1.309 1.687; H -0.245 -0.933 2.630; H -1.735 -1.420 1.828; H -0.244 -2.315 1.540; C 2.118 -0.268 0.655; H 2.383 -1.329 0.547; H 2.846 0.311 0.076; H 2.268 -0.012 1.708; O 0.755 -0.576 -1.850; H -0.130 -1.106 -2.661; H 1.624 -0.975 -1.902"}}, "rates": {"method": "Transition-state theory for this one path, with no tunnelling or recrossing, for a free precursor molecule in 100 Pa of the co-reactant. It's capped where the step or its reverse would outrun the collisions of hard spheres 5 Å across. Where the two bind by over about 90 kJ/mol, most of the precursor can be held as their complex, and reacts more slowly than this. It's the forward rate alone, in the high-pressure limit, so a small molecule at a reactor's pressure can be far slower, and a surface far faster. The rates aren't checked against measurements, and an error of 10 kJ/mol changes one 8-fold at 300 °C. The methods share their entropies, whose error can be tenfold too, and isn't in the spread.", "200 °C": {"log10_of_the_rate_per_s": {"ωB97M-V": -7.6, "PBE0-D3(BJ)": -6.5, "r²SCAN-D4": -5.0, "ωB97M(2)": -8.7, "CCSD(T)": -8.0}, "spread_across_methods_in_powers_of_ten": 3.7, "in_ωB97M-V": {"set_by": "the saddle", "ΔH_kJ_per_mol": 92, "log10_of_the_prefactor_of_exp(−ΔH/RT)_per_s": 2.6}}, "300 °C": {"log10_of_the_rate_per_s": {"ωB97M-V": -5.7, "PBE0-D3(BJ)": -4.9, "r²SCAN-D4": -3.6, "ωB97M(2)": -6.7, "CCSD(T)": -6.1}, "spread_across_methods_in_powers_of_ten": 3.1, "in_ωB97M-V": {"set_by": "the saddle", "ΔH_kJ_per_mol": 93, "log10_of_the_prefactor_of_exp(−ΔH/RT)_per_s": 2.7}}, "400 °C": {"log10_of_the_rate_per_s": {"ωB97M-V": -4.4, "PBE0-D3(BJ)": -3.7, "r²SCAN-D4": -2.6, "ωB97M(2)": -5.3, "CCSD(T)": -4.7}, "spread_across_methods_in_powers_of_ten": 2.6, "in_ωB97M-V": {"set_by": "the saddle", "ΔH_kJ_per_mol": 94, "log10_of_the_prefactor_of_exp(−ΔH/RT)_per_s": 2.8}}}, "species": [{"species": "HfCp2Me2", "name": "bis(cyclopentadienyl)dimethylhafnium", "formula": "C12H16Hf", "spin": "singlet", "starts_relaxed": {"by the learned potential": 32, "by DFT, until clearly higher": 1}, "in_PBE0-D3(BJ)": {"bonds_to_the_centre": [{"ligand": "Cp", "count": 2, "binds": "by 5 of its 5 possible donor atoms", "distances_Å": {"Hf–C": [2.488, 2.497, 2.52, 2.522, 2.531]}, "sum_of_those_bonds'_orders": 1.21, "ligand's_intrinsic_charge_e": -0.27}, {"ligand": "Me", "count": 2, "distances_Å": {"Hf–C": 2.247}, "bond_order": 0.82, "relaxed_force_constant_N_per_m": 174, "ligand's_intrinsic_charge_e": -0.39}], "angles_degrees": {"C–Hf–C": [98], "C–Hf–Cp": [105], "Cp–Hf–Cp": [133]}, "centre's_charge_e": {"intrinsic": 1.31, "Bader": 2.19}, "dipole_moment_D": 1.89, "highest_filled_level_eV": -6.86, "orbital_gap_eV": 6.06, "zero_point_energy_kJ_per_mol": 627.8, "entropy_at_298_K_J_per_mol_K": 491, "strongest_harmonic_infrared_bands_[cm⁻¹,km/mol]": [[819, 164], [828, 183], [1044, 48], [1176, 47], [3097, 55]], "atoms_Å": "Hf 0.000 0.000 0.000; C -0.394 2.349 -0.750; C 0.907 2.344 -0.211; C 0.804 2.094 1.172; C -0.558 1.952 1.493; C -1.303 2.098 0.305; H -0.653 2.520 -1.783; H 1.824 2.482 -0.762; H 1.630 1.996 1.859; H -0.960 1.740 2.471; H -2.377 2.049 0.221; C 0.063 -1.572 -1.969; C -0.755 -0.478 -2.322; C -1.916 -0.526 -1.514; C -1.803 -1.637 -0.658; C -0.580 -2.280 -0.937; H 1.025 -1.807 -2.395; H -0.541 0.251 -3.087; H -2.742 0.167 -1.551; H -2.515 -1.934 0.096; H -0.190 -3.145 -0.424; C -0.343 -0.993 1.986; H 0.316 -0.561 2.747; H -1.367 -0.899 2.365; H -0.125 -2.064 1.929; C 2.192 -0.460 -0.184; H 2.648 -0.112 -1.117; H 2.755 0.000 0.634; H 2.360 -1.541 -0.134"}}, {"species": "H2O", "name": "water", "formula": "H2O", "smiles": "O", "spin": "singlet"}, {"species": "HfCpMe2(OH)", "name": "(cyclopentadienyl)(hydroxo)dimethylhafnium", "formula": "C7H12HfO", "spin": "singlet", "starts_relaxed": {"by the learned potential": 32, "by DFT, until clearly higher": 2}, "in_PBE0-D3(BJ)": {"bonds_to_the_centre": [{"ligand": "Cp", "count": 1, "binds": "by 5 of its 5 possible donor atoms", "distances_Å": {"Hf–C": [2.488, 2.489, 2.524, 2.524, 2.545]}, "sum_of_those_bonds'_orders": 1.12, "ligand's_intrinsic_charge_e": -0.33}, {"ligand": "Me", "count": 2, "distances_Å": {"Hf–C": 2.22}, "bond_order": 0.84, "relaxed_force_constant_N_per_m": 187, "ligand's_intrinsic_charge_e": -0.4}, {"ligand": "OH", "count": 1, "distances_Å": {"Hf–O": 1.911}, "bond_order": 1.1, "relaxed_force_constant_N_per_m": 372, "ligand's_intrinsic_charge_e": -0.34}], "angles_degrees": {"C–Hf–C": [103], "C–Hf–Cp": [111], "C–Hf–O": [104], "Cp–Hf–O": [122]}, "centre's_charge_e": {"intrinsic": 1.47, "Bader": 2.36}, "dipole_moment_D": 2.14, "highest_filled_level_eV": -6.99, "orbital_gap_eV": 6.51, "zero_point_energy_kJ_per_mol": 435.0, "entropy_at_298_K_J_per_mol_K": 463, "strongest_harmonic_infrared_bands_[cm⁻¹,km/mol]": [[278, 95], [335, 134], [686, 121], [823, 171], [4025, 195]], "atoms_Å": "Hf 0.000 0.000 0.000; C -0.329 -1.811 -1.676; C -0.548 -0.592 -2.354; C -1.728 -0.012 -1.839; C -2.236 -0.873 -0.847; C -1.374 -1.983 -0.742; H 0.498 -2.486 -1.836; H 0.083 -0.172 -3.123; H -2.157 0.930 -2.141; H -3.114 -0.696 -0.244; H -1.485 -2.809 -0.058; C -0.252 -0.905 2.011; H 0.297 -0.285 2.732; H -1.297 -0.940 2.337; H 0.148 -1.921 2.097; C -0.733 2.072 0.309; H -0.151 2.515 1.129; H -1.789 2.116 0.595; H -0.606 2.726 -0.560; O 1.891 0.194 -0.198; H 2.758 0.114 -0.579"}}, {"species": "CpH", "name": "cyclopentadiene", "formula": "C5H6", "smiles": "C1=CCC=C1", "spin": "singlet"}], "run_times": ["search over shapes, conformers and spins, with the learned potential OrbMol-v2, 4 runs (3 to 29 atoms): 13 to 237 s each on 4 vCPUs (AMD EPYC, Intel Xeon).", "PBE0-D3(BJ) relaxations and vibrations, in the DFT code (29 atoms): 218 s on 16 vCPUs (AMD EPYC).", "single points in four functionals, with PBE0's charges and bond orders, in the DFT code, 2 runs (29 to 32 atoms): 126 to 168 s each on 16 vCPUs (AMD EPYC).", "PBE0-D3(BJ) relaxations and vibrations, in the DFT code, 2 runs (3 to 11 atoms): 7 to 23 s each on 4 vCPUs (AMD EPYC).", "single points in four functionals, with PBE0's charges and bond orders, in the DFT code, 2 runs (3 to 11 atoms): 13 to 40 s each on 4 vCPUs (AMD EPYC).", "PBE0-D3(BJ) relaxations and vibrations, in the DFT code (21 atoms): 294 s on 8 vCPUs (AMD EPYC).", "single points in four functionals, with PBE0's charges and bond orders, in the DFT code (21 atoms): 131 s on 8 vCPUs (AMD EPYC).", "PBE0 single points without and with spin–orbit coupling, in the DFT code, 2 runs (29 to 32 atoms): 16 to 22 s each on 16 vCPUs (AMD EPYC).", "CCSD(T) in a triple-zeta basis, and MP2 in a quadruple-zeta one, in the DFT code, 2 runs (29 to 32 atoms): 75 to 130 s each on one H100.", "PBE0 single points without and with spin–orbit coupling, in the DFT code, 2 runs (3 to 11 atoms): 3 to 6 s each on 4 vCPUs (AMD EPYC).", "CCSD(T) in a triple-zeta basis, and MP2 in a quadruple-zeta one, in the DFT code (3 atoms): 3 s on 4 vCPUs (AMD EPYC).", "PBE0 single points without and with spin–orbit coupling, in the DFT code (21 atoms): 12 s on 8 vCPUs (AMD EPYC).", "CCSD(T) in a triple-zeta basis, and MP2 in a quadruple-zeta one, in the DFT code (21 atoms): 389 s on 32 vCPUs (AMD EPYC).", "CCSD(T) in a triple-zeta basis, and MP2 in a quadruple-zeta one, in the DFT code (11 atoms): 24 s on 8 vCPUs (AMD EPYC).", "search for the saddle point, with the learned potential OrbMol-v2 (32 atoms): 847 s on 4 vCPUs (AMD EPYC).", "PBE0-D3(BJ) saddle search and vibrations, in the DFT code (32 atoms): 246 s on 16 vCPUs (AMD EPYC)."]}